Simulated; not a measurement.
{"formula": "K3CeU2S6", "space_group": "C2/m", "property": "effective masses", "method": {"name": "r²SCAN+rVV10 without spin–orbit coupling or phonons, as the bare bands' conductivity masses, averaged over each edge's carriers at 300 K", "program": "The DFT code and BoltzTraP2 26.3.1", "known_error": "We have no test on magnets or on f bands, whose masses depend strongly on the functional."}, "notes": ["A carrier's mass is the harmonic mean over directions.", "The distance to the next band is the least at one k-point, among the states within 0.1 eV of the edge.", "A density-of-states mass is that of one band with both spins which would hold as many carriers.", "The moments are held in their order, which a real crystal may have lost at 300 K. Another order, even of nearly the same energy, can halve or double a heavy mass.", "In reality an actinide's 5f bands are much changed by spin–orbit coupling and by correlation, which are left out, so the figures for any edge that is made of them are only a rough guide.", "Coordinates of k are in the reciprocal axes of the conventional cell.", "The remaining notes are on the crystal's structure and ground state.", "r²SCAN leaves the 4f electron of trivalent Ce at the Fermi level, which can make an insulator a metal. A partly filled 4f shell has several states in r²SCAN, and a calculation can end in one that is up to 0.1 eV per atom above the lowest.", "A partly filled 5f shell has several states in r²SCAN, and a calculation can end in one that is up to 0.1 eV per atom above the lowest, with another gap and another ranking of the magnetic orders.", "The ground state's moments on uranium are the spins alone, without the orbital moments that spin–orbit coupling brings. The real moments on uranium, and their order, may be quite different, or they may vanish.", "r²SCAN puts the filled 5f levels of uranium too high and the empty ones too low, so the real gap may be much wider than r²SCAN's.", "With spin–orbit coupling a gap in r²SCAN+rVV10 is usually too narrow, so it needn't be nearer the real one than the gap without.", "r²SCAN+rVV10 can choose the wrong magnetic order, or give one to a crystal that really has none."], "caution": "Some of these results are doubtful; see the notes after them.", "values": {"electron_mass_mₑ": 0.37, "electron_masses_by_direction_mₑ": {"along b": 0.29, "along a": 0.29, "normal to the ab plane": 0.76}, "electron_density_of_states_mass_mₑ": 0.65, "effective_density_of_conduction_states_at_300_K_per_cm3": 1.3e+19, "conduction_bottom_at": "zone-boundary point k = (0, 1, 0)", "distance_to_the_next_conduction_band_of_its_spin_eV": 0.37, "distance_to_the_conduction_bottom_of_the_other_spin_eV": 0.4, "hole_mass_mₑ": 2.4, "hole_masses_by_direction_mₑ": {"along b": 1.6, "along a": 1.6, "normal to the ab plane": 41}, "hole_density_of_states_mass_mₑ": 5.9, "effective_density_of_valence_states_at_300_K_per_cm3": 3.6e+20, "valence_top_at": "zone-boundary point k = (0, 1, 0)", "distance_to_the_next_valence_band_of_its_spin_eV": 0.0, "distance_to_the_valence_top_of_the_other_spin_eV": 2.72}, "structure": {"cell": {"a": 7.201, "b": 12.472, "c": 7.675, "beta": 108.22}, "sites": [["K", "2a", 0, 0, 0], ["K", "4g", 0, 0.3348, 0], ["Ce", "2d", 0, 0.5, 0.5], ["U", "4h", 0, 0.1668, 0.5], ["S", "4i", 0.2315, 0, 0.7095], ["S", "8j", 0.2392, 0.3308, 0.71]], "relaxed_in": "r²SCAN+rVV10", "starting_structure": "a calculated one from the Alexandria database"}, "ground_state": {"method": "r²SCAN+rVV10", "program": "dft", "energy_above_hull_meV_per_atom": 0, "magnetic_order": "ferromagnetic", "kind_of_order_is_decided_in_this_method": false}, "notes_on_the_results": {"notes": ["Spin–orbit coupling, which is left out, takes much of r²SCAN+rVV10's gap, so the real masses may be far from these, and even several times lighter.", "The gap of these bands, 0.12 eV, is well under HSE06's, 0.79, so a light band's mass is probably too light.", "The conduction band may be cerium's 4f, which r²SCAN misplaces.", "The remaining notes are on the crystal's structure and ground state.", "The magnetic order is undecided, since an order that lay near or below parallel spins in rougher runs has no final run on this structure."]}, "run_times": {"this_property": ["r²SCAN+rVV10 single point with band energies, 5 runs (12 atoms, 5×5×5 k-mesh, spin-polarised): from 46 s (bands at 284 k-points) to 1.7 min (bands at 320 k-points) on 16 vCPUs (Intel Xeon), summing to 6.2 min.", "BoltzTraP2, band interpolation and Boltzmann transport (12 atoms, 11 bands, 620 irreducible k-points): 11 s on 4 vCPUs (AMD EPYC).", "Together these used 1.7 vCPU-hours."]}}